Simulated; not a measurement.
{"formula": "Ho5Pd2In4", "space_group": "Pbam", "property": "orbital make-up of the electronic states", "method": {"name": "r²SCAN, with Löwdin's projections of the states", "program": "our DFT code", "known_error": "In our tests on 61 crystals, our DFT code and VASP agreed within 0.05 eV on a centre and 1 point on a share nine times in ten, but another choice of orbitals often changes a share by 10 to 60% of itself, and typically moves a centre by 0.1 eV, or by 0.3 for an early metal's d and 0.7 for a metal's p."}, "notes": ["Our DFT code projects the states on free atoms' orbitals, made orthogonal by Löwdin's method, and our own script averages over energy, so counts and shares are approximate.", "A shell's centre is the mean energy of the middle 80% of its filled states, over all its element's atoms, and its marks are the means around their 10% and 90% points. Its count includes its share of the bonds, so a formally empty shell has one too.", "Energies are from the Fermi level, and states are counted down to −12 eV, or −17 for Ho 5d, In 5s and In 5p. A shell may have gaps between its marks, so its centre is a mean and needn't be a level. Weight in a distant band can pull a mark far out, and the centre too.", "Densities of states are of both spins, and are converged to about 5%, except beside narrow peaks and in dips. Those at the Fermi level are averaged over about 0.1 eV, so beside a steep edge they take in its tail.", "The rest of the states lies in shells that aren't named, such as most elements' outer s, or in no orbital, as between the atoms. Most metals' empty p shells aren't projected on, so their neighbours' counts and shares take in part of that weight.", "The d shell of Ho is wide enough to take in part of the neighbours' states, so its weight in the filled states and at the Fermi level can be too high.", "These states are calculated without spin–orbit coupling, which would split In 5p.", "The remaining notes are on the crystal's structure and ground state.", "Ho is calculated as trivalent, with its 4f electrons held in the core, so their moment and levels are left out. Its PAW file is pslibrary's, regenerated with an added f projector that was set by agreement with VASP."], "values": {"filled_shells": {"Ho 5d": {"electrons_per_atom": 2.1, "centre_eV": -2.26, "lower_mark_eV": -5.4, "upper_mark_eV": -0.3}, "Pd 4d": {"electrons_per_atom": 9.2, "centre_eV": -3.73, "lower_mark_eV": -4.3, "upper_mark_eV": -2.8}, "In 5s": {"electrons_per_atom": 1.1, "centre_eV": -5.84, "lower_mark_eV": -7.5, "upper_mark_eV": -2.6}, "In 5p": {"electrons_per_atom": 2.3, "centre_eV": -2.24, "lower_mark_eV": -5.3, "upper_mark_eV": -0.6}}, "states_at_the_fermi_level_per_eV_per_atom": 0.58, "mean_states_per_eV_per_atom_in_ranges_from_the_fermi_level": {"−1.5 to 0 eV": 0.54, "−0.3 to 0 eV": 0.45, "0 to 0.3 eV": 0.57, "0 to 1.5 eV": 0.59}, "shares_at_the_fermi_level_percent": {"Ho 5d": 61, "In 5p": 23, "Pd 4d": 4, "In 5s": 2, "the rest": 10}, "states_at_the_fermi_level_per_eV_per_atom_of_its_element": {"Ho 5d": 0.78, "Pd 4d": 0.11, "In 5s": 0.031, "In 5p": 0.37}}, "structure": {"cell": {"a": 7.995, "b": 18.093, "c": 3.616}, "sites": [["Ho", "2a", 0, 0, 0], ["Ho", "4g", 0.1176, 0.4169, 0], ["Ho", "4g", 0.2438, 0.2198, 0], ["Pd", "4h", 0.0276, 0.3045, 0.5], ["In", "4h", 0.0761, 0.8504, 0.5], ["In", "4h", 0.2093, 0.5684, 0.5]], "relaxed_in": "r²SCAN", "starting_structure": "a calculated one from the Materials Project"}, "ground_state": {"method": "r²SCAN", "program": "our DFT code", "energy_above_hull_meV_per_atom": 0, "magnetic_order_without_4f_moments": "none"}, "notes_on_the_results": {"notes": ["Within 1.5 eV of the Fermi level the density of states, per eV and atom and averaged over about 0.1 eV, is highest (0.81) at the upper end of that range. Within 1.5 eV of the Fermi level it is lowest (0.42) at −0.20 eV."]}, "run_times": {"this_property": ["Our DFT code, r²SCAN single point with density of states (22 atoms, 150 k-points, 648-point k-mesh for the density of states): 2.6 min on 16 vCPUs (AMD EPYC)."]}}